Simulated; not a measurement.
{"formula": "Ba3SrAu3", "space_group": "P2_1/m", "property": "electric field gradients and quadrupole couplings", "method": {"name": "r²SCAN", "program": "dft", "known_error": "These runs use's own PAW data, which differ from the ground state's."}, "notes": ["The gradients are for atoms at rest. Vzz is the tensor's principal value of largest size. A coupling is the size of eQVzz/h, for the isotope's tabulated quadrupole moment Q (Stone, IAEA, INDC(NDS)-0833, 2021). A site's number counts its element's sites in the structure's order.", "Spin–orbit coupling is left out, which can move the gradients at and beside Au. In our tests it moved some heavy elements' by next to nothing, and Bi's in Bi₂Se₃ by over half."], "caution": "Some of these results are doubtful; see the notes after them.", "structure": {"cell": {"a": 9.273, "b": 4.671, "c": 13.129, "beta": 90.88}, "sites": [["Ba", "2e", 0.1081, 0.25, 0.1289], ["Ba", "2e", 0.6303, 0.25, 0.1294], ["Ba", "2e", 0.6294, 0.25, 0.6169], ["Sr", "2e", 0.1265, 0.25, 0.6248], ["Au", "2e", 0.1147, 0.25, 0.3796], ["Au", "2e", 0.1337, 0.25, 0.875], ["Au", "2e", 0.6292, 0.25, 0.3722]], "relaxed_in": "r²SCAN", "starting_structure": "a calculated one from the Alexandria database"}, "values": {"sites": {"Ba1": {"Vzz_1e21_V_per_m2": -4.67, "asymmetry": 0.24, "isotope": "137Ba", "quadrupole_coupling_size_MHz": 26.7, "highest_NQR_line_MHz": 13.5}, "Ba2": {"Vzz_1e21_V_per_m2": -1.21, "asymmetry": 0.67, "isotope": "137Ba", "quadrupole_coupling_size_MHz": 6.89, "highest_NQR_line_MHz": 3.69}, "Ba3": {"Vzz_1e21_V_per_m2": 4.78, "asymmetry": 0.03, "isotope": "137Ba", "quadrupole_coupling_size_MHz": 27.3, "highest_NQR_line_MHz": 13.6}, "Sr": {"Vzz_1e21_V_per_m2": -0.43, "asymmetry": 0.81, "isotope": "87Sr", "quadrupole_coupling_size_MHz": 3.16, "highest_NQR_line_MHz": 0.498}, "Au1": {"Vzz_1e21_V_per_m2": 3.26, "asymmetry": 0.48, "Vzz_axis": "at 15° to its shortest bond (to Sr)", "isotope": "197Au", "quadrupole_coupling_size_MHz": 43.1, "highest_NQR_line_MHz": 22.4}, "Au2": {"Vzz_1e21_V_per_m2": -10.8, "asymmetry": 0.4, "Vzz_axis": "along c (along its bonds to Ba and Sr)", "isotope": "197Au", "quadrupole_coupling_size_MHz": 142, "highest_NQR_line_MHz": 73.1}, "Au3": {"Vzz_1e21_V_per_m2": 11.9, "asymmetry": 0.08, "Vzz_axis": "towards a neighbouring Ba", "isotope": "197Au", "quadrupole_coupling_size_MHz": 157, "highest_NQR_line_MHz": 78.6}}}, "ground_state": {"method": "r²SCAN", "program": "dft", "energy_above_hull_meV_per_atom": 44, "magnetic_order": "none"}, "notes_on_the_results": {"notes": ["At Au1, a coarser mesh of k-points changes the gradient by 5%.", "By Löwdin's projections in the DFT code, Au1's d orbitals hold 9.73 electrons, and dxy + dx²−y² − (dxz + dyz)/2 − dz² is 0.00, with z along the axis of Vzz; Au2's d orbitals hold 9.70 electrons, and dxy + dx²−y² − (dxz + dyz)/2 − dz² is −0.02, with z along the axis of Vzz; Au3's d orbitals hold 9.72 electrons, and dxy + dx²−y² − (dxz + dyz)/2 − dz² is +0.02, with z along the axis of Vzz. These counts move charge from anions to cations, so they compare only between sites with like neighbours, and to about 0.03 electron. A positive imbalance makes Vzz more positive, but uneven p orbitals, which aren't counted, often outweigh it.", "The gradient at Au1, Au2 and Au3 is less sure than the known error says. Those of linear gold(I) were 11 to 38% too small, and those of square-planar gold(III) up to 1.9 mm/s off, most of all where the measured one is near zero.", "At Ba1, Ba2, Ba3 and Sr, a coarser mesh of k-points may change the gradient by up to a quarter, or by 0.04 × 10²¹ V/m² where it is small.", "Where the asymmetry is near 1, Vzz's sign and axis say little."]}, "run_times": {"this_property": ["r²SCAN single point with electric field gradients (14 atoms, 336 k-points): 4.4 min on 16 vCPUs (Intel Xeon).", "r²SCAN single point with electric field gradients on a coarser k-mesh as a check (14 atoms, 168 k-points): 2.3 min on 4 vCPUs (Intel Xeon).", "r²SCAN single point (14 atoms, 168 k-points): 48 s on 16 vCPUs (Intel Xeon).", "Together these used 93 vCPU-minutes."]}}